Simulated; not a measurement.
{"formula": "Sr2AlWO6", "space_group": "I4/mmm", "property": "effective masses", "method": {"name": "r²SCAN+U without spin–orbit coupling or phonons, as the bare bands' conductivity masses, averaged over each edge's carriers at 300 K", "program": "The DFT code and BoltzTraP2 26.3.1", "known_error": "We have no test on magnets, whose masses depend strongly on the functional and the U."}, "notes": ["A carrier's mass is the harmonic mean over directions.", "The distance to the next band is the least at one k-point, among the states within 0.1 eV of the edge.", "The masses are averaged over magnetic domains.", "Spin–orbit coupling on its heavy atoms can change the masses markedly.", "The moments are held in their order, which a real crystal may have lost at 300 K. Another order, even of nearly the same energy, can halve or double a heavy mass.", "These masses can depend strongly on the U, and with the same U two codes differed by a quarter in one of our tests. Real carriers in such a crystal may hop as small polarons, which are left out.", "The remaining notes are on the crystal's structure and ground state.", "The gap in r²SCAN+U may be too narrow, but a U on Mo or W can also open a gap in a crystal that is really a metal.", "The magnetic orders were compared without spin–orbit coupling, which is strong on W, and can change which is lowest.", "r²SCAN+U can choose the wrong magnetic order, or give one to a crystal that really has none.", "A U can give moments to a compound with one d electron that really has none, as it does the metal SrVO₃, and VO₂, whose ions really pair."], "caution": "The crystal's structure or ground state is in some doubt; see the notes after the results.", "values": {"electron_mass_mₑ": 1.1, "electron_masses_by_direction_mₑ": {"in the ab plane": 1.4, "along c": 0.78}, "electron_density_of_states_mass_mₑ": 2.5, "effective_density_of_conduction_states_at_300_K_per_cm3": 9.9e+19, "distance_to_the_next_conduction_band_of_its_spin_eV": 0.07, "hole_mass_mₑ": 2.9, "hole_masses_by_direction_mₑ": {"in the ab plane": 2.0, "along c": 43}, "hole_density_of_states_mass_mₑ": 4.7, "effective_density_of_valence_states_at_300_K_per_cm3": 2.5e+20, "distance_to_the_next_valence_band_of_its_spin_eV": 2.0}, "structure": {"cell": {"a": 5.54, "c": 7.626}, "sites": [["Sr", "4d", 0, 0.5, 0.25], ["Al", "2a", 0, 0, 0], ["W", "2b", 0, 0, 0.5], ["O", "4e", 0, 0, 0.2503], ["O", "8h", 0.2437, 0.2437, 0]], "relaxed_in": "r²SCAN+U (U = 3 eV on W)", "starting_structure": "a calculated one, made by putting other elements into a structure from the Materials Project or the Crystallography Open Database and relaxing it with the learned potential PET-OMat"}, "ground_state": {"method": "r²SCAN+U", "program": "dft", "energy_above_hull_meV_per_atom": 15, "magnetic_order": "antiferromagnetic"}, "notes_on_the_results": {"notes": ["The magnetic cell is twice as large as the crystal's primitive cell. That folds the bands, so the next band can be the same one, brought from another wavevector.", "The remaining notes are on the crystal's structure and ground state.", "The crystal's relaxation began in space group C2/m with 10 atoms in the primitive cell, and ended within 0.03 Å of the higher symmetry of space group I4/mmm.", "The lowest calculated mixture of competing phases rests on the fitted energy of W, with which that metal's compounds are usually off by 0.1 eV for each of its atoms, and seldom by over 0.3. Alloys and other metal-rich compounds of W are left out in r²SCAN+U, and one of them might lower the mixture."]}, "run_times": {"this_property": ["r²SCAN+U single point with band energies, 6 runs (20 atoms, 150 k-points, spin-polarised): from 15 s (bands at 1 k-point) to 74 s (bands at 320 k-points) on 16 vCPUs (AMD EPYC), summing to 4.1 min.", "BoltzTraP2, band interpolation and Boltzmann transport (20 atoms, 8 bands, 631 irreducible k-points): 8 s on 4 vCPUs (AMD EPYC).", "Together these used 66 vCPU-minutes."]}}